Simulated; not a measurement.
{"formula": "Ti2P", "space_group": "P-62m", "property": "surface energy and work function", "of": {"face": "(1 0 -1 0)", "termination": "Ti, with P at 0.43 Å, Ti at 0.88 Å and Ti2P at 2.33 Å beneath it as cut"}, "method": {"name": "r²SCAN on a slab", "program": "dft", "known_error": "In our r²SCAN tests, work functions were 0.2 eV too low on average and up to 0.7 (37 faces of 16 crystals), and five elements' mean surface energies within 21% of measurement; compounds' are untested."}, "notes": ["The surface stress is rough: in our test on one face of a metal, it went from 0.8 to 1.9 N/m with the mesh and the thickness.", "The cut breaks 34.6 Ti–Ti (2.84 to 3.46 Å) and 25.9 Ti–P (2.50 to 2.66 Å) bonds per nm², for the two new faces together.", "The slab is bare and stoichiometric. A learned potential (PET-OMat) chose its cut and starting positions, from which r²SCAN relaxed it. A reconstruction may have been missed, and no other thickness was tried.", "The remaining notes are on the crystal's structure and ground state.", "A real form can lie above another if it is made at high pressure or temperature. DFT can also misrank two forms, as r²SCAN puts rutile above anatase, and hcp Co above bcc."], "caution": "The crystal's structure or ground state is in some doubt; see the notes after the results.", "values": {"surface_energy_J_per_m2": 1.94, "work_function_eV": 3.99, "tensile_surface_stress_averaged_over_directions_N_per_m": 1.5, "outer_atoms_move_out_from_slab_middle_A": {"Ti": -0.22}}, "structure": {"cell": {"a": 6.6, "c": 3.505}, "sites": [["Ti", "3f", 0.4079, 0, 0], ["Ti", "3g", 0.7462, 0, 0.5], ["P", "1a", 0, 0, 0], ["P", "2d", "1/3", "2/3", 0.5]], "relaxed_in": "r²SCAN", "starting_structure": "a calculated one from the Materials Project", "slab": {"atoms": 27, "thickness_A": 17.1, "surface_cell": {"a": 3.51, "b": 6.6, "gamma": 90.0}}}, "ground_state": {"method": "r²SCAN", "program": "dft", "energy_above_hull_meV_per_atom": 13, "magnetic_order": "none"}, "notes_on_the_results": {"notes": ["The remaining notes are on the crystal's structure and ground state.", "The crystal lies 13 meV per atom above another structure of this formula, one from OQMD in space group Pnma."]}, "run_times": {"this_property": ["The learned potential PET-OMat, first guess at the structure, which DFT may not use (9 atoms): 19 s on 4 vCPUs (Intel Xeon).", "The learned potential PET-OMat, screening and relaxations of candidate slabs, 4 runs (at most 112 atoms): from 25 s (1 face) to 3.4 min (10 faces) on 16 vCPUs (AMD EPYC), summing to 6.8 min.", "r²SCAN relaxation in a fixed cell, 4 runs (cell with vacuum): from 31 s (27 atoms, 36 k-points, 6 steps) to 78 s (27 atoms, 66 k-points, 6 steps) on 16 vCPUs (AMD EPYC), summing to 3.7 min.", "r²SCAN single point, 4 runs (cell with vacuum): from 25 s (27 atoms, 81 k-points) to 66 s (27 atoms, 144 k-points) on 16 vCPUs (AMD EPYC), summing to 3.1 min.", "r²SCAN single point, 3 runs (9 atoms): from 37 s (1,539 k-points) to 2.1 min (1,728 k-points) on 4 vCPUs (AMD EPYC), summing to 3.6 min.", "Together these used 3.9 vCPU-hours.", "These runs were for 4 cuts of its faces together."]}}